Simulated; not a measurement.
{"formula": "KPrS2", "space_group": "R-3m", "property": "Seebeck coefficient against doping and temperature", "of": {"carriers": "holes"}, "method": {"name": "Boltzmann equation at a constant relaxation time, on HSE06's bands without spin–orbit coupling, as our own script fitted them to its levels and r²SCAN's", "program": "Our DFT code and BoltzTraP2 26.3.1", "known_error": "In our only tests with gaps over 1 eV in r²SCAN, on three oxides and TiCoSb, whose gaps reach 2.2 eV, it fell short of all 14 measured coefficients, typically by a third. Those tests were with spin–orbit coupling."}, "notes": ["BoltzTraP2 interpolated the bands from 314 k-points that symmetry leaves distinct, and misses further points near the edges by about 2 meV.", "Each mass is that of one parabolic band with as many holes and the same conductivity or Seebeck coefficient.", "The values without an axis are for grains of all orientations side by side.", "While one sign of carrier conducts, the coefficient depends on how the relaxation time changes with energy, and not on its length. The second set of values has scattering in proportion to the density of states, which in doped crystals missed measurements by more, nearly always falling short, and sometimes had the wrong sign.", "Doping only moves the Fermi level in the static crystal's bands, which is crude at 10²¹ per cm³. Phonon drag and polarons are left out, and whether the crystal can be so doped or so heated isn't calculated.", "The remaining notes are on the crystal's structure and ground state.", "Pr is calculated as trivalent, with its 4f electrons held in the core, so their moment and levels are left out. Its PAW file is pslibrary's, regenerated with an added f projector that was set by agreement with VASP.", "The gap in r²SCAN+rVV10 is usually too narrow, but the 4f levels that are left out, above all Pr's and Tb's, can really lie inside a wide gap, and make the real one narrower still."], "caution": "Some of these results are doubtful; see the notes after them.", "structure": {"cell": {"a": 4.206, "c": 21.872}, "sites": [["K", "3a", 0, 0, 0], ["Pr", "3b", 0, 0, 0.5], ["S", "6c", 0, 0, 0.2375]], "relaxed_in": "r²SCAN+rVV10", "starting_structure": "a measured one from the Crystallography Open Database"}, "values": {"net_doping_per_cm3": [1e+18, 1e+19, 1e+20, 1e+21], "seebeck_coefficient_microvolt_per_K": {"300 K": [561, 364, 179, 72], "600 K": [681, 484, 292, 145], "900 K": [766, 568, 373, 200]}, "seebeck_coefficient_with_scattering_by_density_of_states_microvolt_per_K": {"300 K": [498, 302, 120, -17], "600 K": [593, 395, 201, 40], "900 K": [662, 464, 268, 95]}, "seebeck_coefficient_by_axis_microvolt_per_K": {"a": {"300 K": [562, 365, 179, 64], "600 K": [678, 480, 288, 140], "900 K": [763, 565, 370, 200]}, "c": {"300 K": [551, 354, 175, 129], "600 K": [708, 511, 322, 172], "900 K": [781, 583, 387, 203]}}, "conductivity_over_relaxation_time_1e18_per_ohm_m_s": {"300 K": [0.031, 0.31, 2.9, 18], "600 K": [0.022, 0.22, 2.1, 16], "900 K": [0.017, 0.17, 1.6, 14]}, "conductivity_over_relaxation_time_by_axis_1e18_per_ohm_m_s": {"a": {"300 K": [0.041, 0.41, 4.0, 24], "600 K": [0.03, 0.29, 2.8, 21], "900 K": [0.022, 0.22, 2.1, 18]}, "c": {"300 K": [0.0094, 0.093, 0.85, 6.4], "600 K": [0.0073, 0.073, 0.71, 6.4], "900 K": [0.0062, 0.061, 0.61, 5.7]}}, "fermi_level_below_the_valence_band_top_eV": {"300 K": [-0.1, -0.04, 0.03, 0.15], "600 K": [-0.28, -0.16, -0.03, 0.12], "900 K": [-0.49, -0.31, -0.13, 0.07]}, "conductivity_mass_in_electron_masses": {"300 K": [0.92, 0.92, 0.96, 1.6], "600 K": [1.3, 1.3, 1.3, 1.8], "900 K": [1.7, 1.7, 1.7, 2.0]}, "seebeck_mass_in_electron_masses": {"300 K": [1.7, 1.7, 1.7, 2.5], "600 K": [2.1, 2.2, 2.2, 2.9], "900 K": [2.7, 2.7, 2.8, 3.2]}, "highest_power_factor_over_relaxation_time_1e10_W_per_m_K2_s": {"300 K": 9.7, "600 K": 33, "900 K": 56}, "doping_at_that_power_factor_per_cm3": {"300 K": 2e+20, "600 K": 1e+21, "900 K": 1e+21}, "seebeck_coefficient_at_that_power_factor_microvolt_per_K": {"300 K": 147, "600 K": 145, "900 K": 200}, "gap_of_these_bands_eV": 3.12}, "ground_state": {"method": "r²SCAN+rVV10", "program": "our DFT code", "energy_above_hull_meV_per_atom": 0, "magnetic_order_without_4f_moments": "none"}, "notes_on_the_results": {"notes": ["The bands are r²SCAN's, corrected by a fit to HSE06's own levels at 56 k-points. Near the edges the fit misses a point that is left out of it by about 1 meV, on average.", "The bands have a gap of 3.12 eV, against a gap of 2.57 eV in r²SCAN. The 4f electrons of Pr are held in the core. That leaves out their moments, which would scatter the carriers, and their levels, which may lie in the gap and trap them.", "Within 0.3 eV of their top, the valence bands have maxima at Γ (one valley, shared by 2 bands) and at a point near k = (0.04, 0.03, 0.01) (one valley, 0.18 eV lower). Here k is in the reciprocal axes of the conventional cell. Valleys with a barrier of under 15 meV between them count as one.", "These bands leave out spin–orbit coupling, which our DFT code can't give with the PAW files that we made to hold 4f in the core. It would change the coefficient wherever it splits or moves a band's edge, and may well split the holes', which several bands share. In VASP's r²SCAN, the bands have a gap of 2.54 eV with it, and a gap of 2.59 eV without.", "The highest power factor is sought among the dopings of 10¹⁷ to 10²¹ per cm³ that give the coefficient the carriers' own sign, and leave the Fermi level within 0.5 eV of the gap. At 600 and 900 K it is still rising at one of those limits.", "The remaining notes are on the crystal's structure and ground state.", "Learned potentials relaxed some other structures of this formula and put them higher, and DFT didn't calculate them, so one may still be lower."]}, "run_times": {"this_property": ["Our DFT code, r²SCAN single point, 2 runs (4 atoms): 5 s (392 k-points) and 7 s (108 k-points) on 4 vCPUs (AMD EPYC).", "Our DFT code, r²SCAN single point with band energies, 7 runs (4 atoms, 108 k-points): from 5 s (bands at 8 k-points) to 10 s (bands at 174 k-points) on 4 vCPUs (AMD EPYC), summing to 49 s.", "Gaussian-process model of a hybrid's correction to the bands, 3 runs: 1 s each on 4 vCPUs (Intel Xeon), summing to 3 s.", "Our DFT code, HSE06 single point with band energies, 2 runs (4 atoms, 49 k-points, light settings): 67 s (bands at 20 k-points) and 75 s (bands at 28 k-points) on 16 vCPUs (AMD EPYC).", "BoltzTraP2, band interpolation and Boltzmann transport (4 atoms, 4 bands, 314 irreducible k-points): 5 s on 4 vCPUs (Intel Xeon).", "BoltzTraP2, band interpolation and search for valleys (4 atoms, 4 bands, 314 irreducible k-points): 4 s on 4 vCPUs (Intel Xeon).", "Together these used 43 vCPU-minutes."]}}